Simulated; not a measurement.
{"formula": "YOF", "space_group": "Pnma", "property": "Seebeck coefficient against doping and temperature", "of": {"carriers": "electrons"}, "method": {"name": "Boltzmann equation at a constant relaxation time, on HSE06's bands with spin–orbit coupling, as our own script fitted them to its levels and r²SCAN's", "program": "The DFT code and BoltzTraP2 26.3.1", "known_error": "In our only tests with gaps over 1 eV in r²SCAN, on three oxides and TiCoSb, whose gaps reach 2.2 eV, it fell short of all 14 measured coefficients, typically by a third."}, "notes": ["BoltzTraP2 interpolated the bands from 273 k-points that symmetry leaves distinct, and misses further points near the edges by about 2 meV.", "Each mass is that of one parabolic band with as many electrons and the same conductivity or Seebeck coefficient.", "The values without an axis are for grains of all orientations side by side.", "While one sign of carrier conducts, the coefficient depends on how the relaxation time changes with energy, and not on its length. The second set of values has scattering in proportion to the density of states, which in doped crystals missed measurements by more, nearly always falling short, and sometimes had the wrong sign.", "Doping only moves the Fermi level in the static crystal's bands, which is crude at 10²¹ per cm³. Phonon drag and polarons are left out, and whether the crystal can be so doped or so heated isn't calculated.", "The remaining notes are on the crystal's structure and ground state.", "The gap in r²SCAN is typically 20 to 30% too narrow, by our tests."], "caution": "Some of these results are doubtful; see the notes after them.", "values": {"net_doping_per_cm3": [1e+18, 1e+19, 1e+20, 1e+21], "seebeck_coefficient_microvolt_per_K": {"300 K": [-756, -558, -361, -176], "600 K": [-827, -628, -430, -233], "900 K": [-857, -659, -460, -262]}, "seebeck_coefficient_with_scattering_by_density_of_states_microvolt_per_K": {"300 K": [-694, -496, -303, -146], "600 K": [-801, -603, -406, -216], "900 K": [-842, -644, -446, -250]}, "seebeck_coefficient_by_axis_microvolt_per_K": {"a": {"300 K": [-754, -555, -359, -172], "600 K": [-814, -616, -417, -219], "900 K": [-837, -638, -440, -240]}, "b": {"300 K": [-759, -561, -365, -181], "600 K": [-840, -641, -443, -247], "900 K": [-873, -674, -476, -278]}, "c": {"300 K": [-760, -562, -366, -184], "600 K": [-856, -658, -460, -266], "900 K": [-907, -709, -511, -314]}}, "conductivity_over_relaxation_time_1e18_per_ohm_m_s": {"300 K": [0.0097, 0.097, 0.97, 9.3], "600 K": [0.0088, 0.088, 0.88, 8.7], "900 K": [0.0081, 0.081, 0.81, 8.0]}, "conductivity_over_relaxation_time_by_axis_1e18_per_ohm_m_s": {"a": {"300 K": [0.017, 0.17, 1.7, 16], "600 K": [0.015, 0.15, 1.5, 14], "900 K": [0.013, 0.13, 1.2, 12]}, "b": {"300 K": [0.01, 0.1, 1.0, 9.9], "600 K": [0.01, 0.1, 1.0, 10], "900 K": [0.0099, 0.099, 0.98, 9.8]}, "c": {"300 K": [0.0018, 0.018, 0.17, 1.7], "600 K": [0.0018, 0.018, 0.18, 1.8], "900 K": [0.002, 0.02, 0.2, 2.1]}}, "fermi_level_above_the_conduction_band_bottom_eV": {"300 K": [-0.16, -0.1, -0.04, 0.03], "600 K": [-0.38, -0.26, -0.14, -0.01], "900 K": [-0.61, -0.43, -0.25, -0.06]}, "conductivity_mass_in_electron_masses": {"300 K": [2.9, 2.9, 2.9, 3.0], "600 K": [3.2, 3.2, 3.2, 3.3], "900 K": [3.5, 3.5, 3.5, 3.5]}, "seebeck_mass_in_electron_masses": {"300 K": [7.6, 7.6, 7.7, 7.8], "600 K": [6.6, 6.6, 6.6, 6.4], "900 K": [5.6, 5.6, 5.6, 5.4]}, "highest_power_factor_over_relaxation_time_1e10_W_per_m_K2_s": {"300 K": 29, "600 K": 47, "900 K": 55}, "doping_at_that_power_factor_per_cm3": {"300 K": 1e+21, "600 K": 1e+21, "900 K": 1e+21}, "seebeck_coefficient_at_that_power_factor_microvolt_per_K": {"300 K": -176, "600 K": -233, "900 K": -262}, "gap_of_these_bands_eV": 7.21}, "structure": {"cell": {"a": 7.617, "b": 3.798, "c": 5.41}, "sites": [["Y", "4c", 0.128, 0.25, 0.2118], ["O", "4c", 0.3605, 0.25, 0.4831], ["F", "4c", 0.3939, 0.25, 0.9834]], "relaxed_in": "r²SCAN", "starting_structure": "a calculated one from the Open Quantum Materials Database"}, "ground_state": {"method": "r²SCAN", "program": "dft", "energy_above_hull_meV_per_atom": 13, "magnetic_order": "none"}, "notes_on_the_results": {"notes": ["The bands are r²SCAN's, corrected by a fit to HSE06's own levels at 42 k-points. Near the edges the fit misses a point that is left out of it by about 5 meV, on average.", "The bands have a gap of 7.21 eV, against a gap of 6.01 eV in r²SCAN with spin–orbit coupling.", "Within 0.3 eV of their bottom, the conduction bands have minima at the zone-boundary point k = (0, 0.5, 0) (one valley, shared by 2 bands), at Γ (one valley, 0.03 eV higher), at a point near k = (0, 0.34, 0) (2 valleys, 0.26 eV higher), at a point near k = (0.17, 0, 0) (2 valleys, 0.29 eV higher) and further off at other points. Here k is in the reciprocal axes of the conventional cell. Valleys with a barrier of under 15 meV between them count as one.", "The highest power factor is sought among the dopings of 10¹⁷ to 10²¹ per cm³ that give the coefficient the carriers' own sign, and leave the Fermi level within 0.5 eV of the gap. At 300, 600 and 900 K it is still rising at one of those limits.", "The remaining notes are on the crystal's structure and ground state.", "The crystal lies 13 meV per atom above another structure of this formula, a measured one (COD 2106385) in space group R-3m."]}, "run_times": {"this_property": ["r²SCAN+SOC single point with band energies, 5 runs (12 atoms, 60 k-points): from 7 s (bands at 12 k-points) to 19 s (bands at 114 k-points) on 16 vCPUs (AMD EPYC), summing to 68 s.", "Gaussian-process model of a hybrid's correction to the bands, 3 runs: 2 s each on 4 vCPUs (Intel Xeon), summing to 6 s.", "HSE06+SOC single point with band energies, 2 runs (12 atoms, 45 k-points, light settings): 53 s (bands at 12 k-points) and 62 s (bands at 18 k-points) on 16 vCPUs (AMD EPYC).", "BoltzTraP2, band interpolation and Boltzmann transport (12 atoms, 16 bands, 273 irreducible k-points): 7 s on 4 vCPUs (Intel Xeon).", "BoltzTraP2, band interpolation and search for valleys (12 atoms, 16 bands, 273 irreducible k-points): 3 s on 4 vCPUs (Intel Xeon).", "Together these used 50 vCPU-minutes."]}}